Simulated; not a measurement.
{"fragment": "CH3", "formula": "CH3", "covered_by": "Cl*, 11 in the cell, or 9.5 a nm²", "face": "NiSi₂(111)", "about": "Part of a network of reactions for the thermal atomic layer deposition of NiSi2 on itself. The slab was cut from the crystal at rev-vdW-DF2's lattice (a = 5.437 Å), and is 10.9 Å thick, with its lowest 50% of atoms held and Si outermost. In rev-vdW-DF2 it had the lowest surface energy of 18 endings of 9 low-index faces that aren't polar, each in its smallest cell, at chemical potentials midway between those of the film's equilibria with its two neighbouring solids. In rev-vdW-DF2's tests of this slab with Cl, CO and an adatom, a finer k-mesh than the energies' moved an energy of adsorption by up to 0.02 eV (2.5%), a wider cell (where the site was the same) by 0.009 eV (1.1%), and more held layers by 0.01 eV (1.2%), where the percentages are of those energies' mean size.", "method": "Plane-wave PAW DFT in our DFT code. rev-vdW-DF2 made the structures and vibrations, from starts that learned potentials proposed, and r²SCAN+rVV10, optB88-vdW and RPBE are single points on those structures. optB88-vdW is close kin to rev-vdW-DF2, so their agreement shows little. RPBE has no dispersion, so it binds large fragments too weakly, to the slab and to each other. A star marks what is adsorbed. Energies are electronic, with no zero-point energy unless they say so. PET-MAD ran with D3 dispersion. The slab is Ni36Si72, with its lowest 54 atoms held, in a cell of 1.15 nm² by 27.5 Å, with a dipole correction. Its k-mesh is 2×2 shifted for structures and 3×3 shifted for energies, which are extrapolated from a Gaussian smearing of 0.2 eV. Each energy had a search for lower electronic states. rev-vdW-DF2's also tested for a magnet, and the other methods have spin only where it found one. In a bond or a structure the slab's atoms are marked (s) and the layer's (l), and z is from the slab's highest atom under the layer alone. Atoms count as bonded within 1.22 times the sum of their covalent radii plus 0.1 Å, and hollows of different stacking aren't told apart. Wavenumbers are with the slab held still, so by the reduced mass the stretch of a bond to one of its atoms is too low, by up to about half where that atom is much the lighter. The layer is held still too, so the stretch of a heavy atom's bond to one of its light atoms can be several times too low. The layer's copies are spectators, and whatever the equation names is added to them. Every structure has that same count, which stay whole on the slab but are arranged anew, and its energy is taken against the layer alone, as its own search arranged it, which needn't be the lowest way. What is added can squeeze the spectators into the rest of a small cell, which can cost more than on a wide face at this coverage. Only a metal atom that is added, bare or in a complex, may bond to spectators, and not if one of its ligands is their like. Any other bond to one counts as another species, and so as another step. Whether such a layer would form, or last at a process's temperature, isn't tested here.", "the_layer_alone_in_rev-vdW-DF2": {"copies_by_their_bonds": {"Cl to 1 Si": 9, "Cl to 1 Ni and 1 Si": 2}, "it_rebuilds_the_face": "It moves atoms of the slab by up to about 1.1 Å."}, "known_errors": ["Against 9 binding energies of H, O and small molecules on Ru, Rh and Ir, derived from measurements, the mean absolute error was 0.33 eV (29% of the mean size) in rev-vdW-DF2, 0.49 (43%) in r²SCAN+rVV10, 0.33 (29%) in optB88-vdW and 0.29 (25%) in RPBE. In rev-vdW-DF2, all of them were too strong. RPBE's error is mostly that of NH₃ and two alkanes, which it binds too weakly or not at all. In rev-vdW-DF2, 7 differences between them of over 0.2 eV (0.61 on average) were 25% off, and 100% had the right sign. So rev-vdW-DF2 missed our pass mark (0.2 eV and 25%, with differences under 50% off and 85% right in sign). Trends between faces are barely tested. No measured case had a halogen, a precursor or a large ligand, or was on Mo or a compound.", "That check is of clean faces. Among spectators only two values were checked, water's binding among O on Ru and CO's barrier to burning among O on Rh (with 0.44 of a layer, against the measured 0.5), and the mean absolute error was 0.18 eV (20% of the mean size) in rev-vdW-DF2, 0.33 (37%) in r²SCAN+rVV10, 0.18 (21%) in optB88-vdW and 0.27 (30%) in RPBE. These are too few for a pass.", "A lower arrangement may exist. A fragment that is no step's reactant has seldom had such a start.", "Of 161 random states and tops on covered faces, a search twice as long from another seed found one lower by over 0.1 eV for 29 (18%), by 1.12 eV at most, and only a higher one for 25. It found one for 1 of the 2 that had none.", "In 14 random cases with no spin in the narrower cells, VASP's r²SCAN+rVV10 gave the saddles' heights over their two ends within 0.008 eV of this program's on average (1.0% of their mean size), and 0.04 eV at worst."], "search": "The learned potential PET-MAD relaxed 121 starts, and then 64 changes to the lowest. Some were set aside, as a spectator rose out of contact with the slab (13 starts); it bonded to a spectator (12 starts); one of the slab's atoms left its site (4 starts). Another learned potential relaxed the lowest again. DFT relaxed 3 of the proposed structures.", "reaction": "CH3(g) → CH3*", "its_energy_eV": {"covered": {"rev-vdW-DF2": -1.79, "r²SCAN+rVV10": -1.63, "optB88-vdW": -1.79, "RPBE": -0.81, "range": "0.98 eV, 65% of their mean size (0.16 eV without RPBE)", "signs": "agree"}, "clean": {"rev-vdW-DF2": -2.7, "r²SCAN+rVV10": -2.71, "optB88-vdW": -2.69, "RPBE": -2.29}}, "rise_from_the_clean_face_eV": {"rev-vdW-DF2": 0.91, "r²SCAN+rVV10": 1.07, "optB88-vdW": 0.9, "RPBE": 1.47, "range": "0.57 eV, 52% of their mean size (0.17 eV without RPBE)", "signs": "agree"}, "in_rev-vdW-DF2": {"bonded": "C to 1 Si", "bonded_on_the_clean_face": "C to 1 Si", "bonds_to_the_slab_Å": {"C1–Si(s)": [1.89]}, "own_bonds_Å": {"C1–H2": 1.1, "C1–H3": 1.1, "C1–H4": 1.1}, "bader_charge_e": -0.56, "bader_charges_e": {"C1": -0.71, "H2": 0.05, "H3": 0.05, "H4": 0.05}, "work_function_eV": {"the_layer_alone": 5.68, "with_it": 5.5}, "to_the_nearest_spectators_Å": ["H4–Cl(l) 2.65", "H2–Cl(l) 2.78", "H3–Cl(l) 2.98"], "structure_Å": "C1 0.00 0.00 1.24; H2 -0.73 -0.70 1.68; H3 -0.15 1.01 1.65; H4 1.01 -0.34 1.50; Si(s) -0.14 0.05 -0.64; Cl(l) 3.32 -1.30 0.62; Cl(l) -2.46 -2.86 1.42; Cl(l) 1.26 3.61 1.33"}, "notes_on_the_results": {"doubts": ["CH3*, with the layer, moves an atom of the slab by about 1.11 Å, so it doesn't simply lie on the face as that was cut."]}, "run_times": ["a search for a fragment's layers with the learned potential PET-MAD (126 atoms): 3,204 s on 16 vCPUs (AMD EPYC).", "anneals by molecular dynamics, and relaxations with a learned potential, and not DFT (119 atoms): 71 s on one shared H100.", "relaxations with a learned potential, and not DFT, 2 runs (119 to 123 atoms): 1 s each on one shared H100.", "rev-vdW-DF2 relaxation of a slab in our DFT code, 8 runs (119 to 123 atoms): 87 to 169 s each on 16 vCPUs (AMD EPYC, Intel Xeon).", "rev-vdW-DF2 single point on a slab in our DFT code, with a search for lower electronic states, 3 runs (119 to 123 atoms): 62 to 462 s each on 16 vCPUs (AMD EPYC, Intel Xeon).", "a search for a fragment's poses with the learned potential PET-MAD (112 atoms): 202 s on 16 vCPUs (AMD EPYC).", "a search for a fragment's poses among spectators with the learned potential PET-MAD (123 atoms): 784 s on 16 vCPUs (AMD EPYC).", "r²SCAN+rVV10 single point on a slab in our DFT code, with a search for lower electronic states, 2 runs (119 to 123 atoms): 275 to 295 s each on 16 vCPUs (AMD EPYC, Intel Xeon).", "optB88-vdW single point on a slab in our DFT code, with a search for lower electronic states, 2 runs (119 to 123 atoms): 76 to 90 s each on 16 vCPUs (AMD EPYC).", "RPBE single point on a slab in our DFT code, with a search for lower electronic states, 2 runs (119 to 123 atoms): 50 to 66 s each on 16 vCPUs (AMD EPYC).", "rev-vdW-DF2 force constants of an adsorbate by finite differences in our DFT code (123 atoms): 385 s on 16 vCPUs (AMD EPYC)."]}